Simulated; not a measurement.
{"series": "The Lu vacancy on Al2Lu (C15)", "what_changes": "the face", "about": "These values are gathered from the members' own records, and the series may have further members that aren't given here. A pair of members is compared in the methods that have both. The methods disagree on it if two put it in opposite orders, each by more than any stated margin, and it's otherwise too close to tell if one is within that margin. Signs are counted likewise. A percentage is null where the mean size is within the margin. Agreement between methods doesn't show that they're right.", "quantities": [{"quantity": "its migration barrier in the easiest direction, in eV", "methods_and_checks": ["Plane-wave DFT, on the structures of each member's meta-GGA, which began from a learned potential's search. PBEsol and RPBE are single points. A migration barrier is the highest saddle of the lowest route found on which the defect advances without end, over the lowest form that has the same atoms, which needn't lie on that route. The faces are bare and relaxed, and are ideal cuts unless a note says otherwise. A plane's energy here is the mean of an ideal cut's two sides, so a single face of another plane can be lower. This method missed its lab check. The main method differed from 11 measured barriers of a metal's own adatom, on faces of Al, Cu, Ir, Rh and W, by 22% on average (9 too high), and gave no value for 1 more. Our limit for passing is 20%. Vacancies, formation energies and compounds' faces are unchecked."], "members": [{"member": "(100)", "note": "Its cell has 64 sites. In r²SCAN the Al adatom on (100) forms for under 0.15 eV, so in equilibrium this face wouldn't stay as it was cut. In r²SCAN the Lu vacancy on (100) forms for under 0.15 eV, so in equilibrium this face wouldn't stay as it was cut.", "r²SCAN": 2.23, "PBEsol": 2.11, "RPBE": 1.95}, {"member": "(110)", "note": "Its cell has 96 sites. In r²SCAN the Al adatom on (110) forms for under 0.15 eV, so in equilibrium this face wouldn't stay as it was cut.", "r²SCAN": 0.98, "PBEsol": 0.95, "RPBE": 0.87}], "agreement": {"margin": 0.05, "all methods": {"on_each_member's_sign": {"agree": 2, "disagree": 0}, "on_each_pair's_order": {"agree": 1, "disagree": 0}}, "PBEsol against r²SCAN": {"on_each_member's_sign": {"agree": 2, "disagree": 0}, "on_each_pair's_order": {"agree": 1, "disagree": 0}, "mean_difference": -0.075, "mean_absolute_difference_as_percent_of_the_mean_size": 4.7, "mean_absolute_difference_in_changes_between_members_as_percent_of_their_mean_size": 7.2}, "RPBE against r²SCAN": {"on_each_member's_sign": {"agree": 2, "disagree": 0}, "on_each_pair's_order": {"agree": 1, "disagree": 0}, "mean_difference": -0.195, "mean_absolute_difference_as_percent_of_the_mean_size": 12.1, "mean_absolute_difference_in_changes_between_members_as_percent_of_their_mean_size": 13.6}}}]}